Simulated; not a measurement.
{"formula": "Mg2MnO4", "space_group": "P4_122", "property": "electronic permittivity and Born charges", "method": {"name": "HSE06 perturbation theory, with the ions held, on the structure from r²SCAN+U (U = 1.7 eV on Mn), in its magnetic order", "program": "dft", "known_error": "In our tests of HSE06 on 15 magnetic insulators, beside four in which it gave no value or didn't finish, the electronic permittivity was typically 6% from the measured one, and no crystal's mean error was much over 10%, except in two compounds of Eu, whose values were 20 and 51% too high."}, "notes": ["The indices and the reflectance, at normal incidence, hold well below the gap and above the vibrations, and the polarisability is by Clausius and Mossotti's relation. A single permittivity is a mean over directions, and the single index and the reflectance follow from the mean electronic permittivity. The principal indices are listed lowest first, and the birefringence is their spread.", "Tensors have x along a and y in the plane of a and b, and a Born tensor is that of the atom at its site's listed position, with a row for each direction of the field. An element's sites are numbered in the structure's order.", "The structure's stability wasn't tested in HSE06.", "The remaining notes are on the crystal's structure and ground state.", "In our tests on oxides, the gap in r²SCAN with a U missed measured ones by 0.5 eV on average, and was about as often too wide as too narrow.", "r²SCAN+U can choose the wrong magnetic order, or give one to a crystal that really has none."], "caution": "The crystal's structure or ground state is in some doubt; see the notes after the results.", "structure": {"cell": {"a": 5.904, "c": 8.231}, "sites": [["Mg", "4a", 0, 0.2527, 0], ["Mg", "4c", 0.2496, 0.2496, 0.375], ["Mn", "4b", 0.5, 0.2506, 0], ["O", "8d", 0.0334, 0.2684, 0.7495], ["O", "8d", 0.2657, 0.4827, 0.9817]], "relaxed_in": "r²SCAN+U (U = 1.7 eV on Mn)", "starting_structure": "a guess, made by putting other elements into another crystal's structure, and relaxing or resizing it with learned potentials"}, "values": {"electronic_permittivity": 4.03, "refractive_index": 2.01, "principal_refractive_indices": [2.001, 2.001, 2.02], "birefringence": 0.019, "reflectance_below_the_gap": 0.112, "electronic_polarisability_Å3_per_formula_unit": 8.6, "electronic_permittivity_tensor": [[4.0, 0, 0], [0, 4.0, 0], [0, 0, 4.08]], "born_charges_e": [{"site": "Mg1", "mean": 1.95, "tensor": [[2.68, 0, -0.78], [0, 1.23, 0], [-0.45, 0, 1.94]]}, {"site": "Mg2", "mean": 2.3, "tensor": [[2.33, -0.13, 0.39], [-0.13, 2.33, -0.39], [-0.18, 0.18, 2.23]]}, {"site": "Mn", "mean": 3.58, "tensor": [[3.6, 0, 1.08], [0, 3.36, 0], [1.34, 0, 3.78]]}, {"site": "O1", "mean": -1.96, "tensor": [[-2.33, -0.67, -0.07], [-0.71, -2.11, -0.15], [0.05, 0.16, -1.46]]}, {"site": "O2", "mean": -1.95, "tensor": [[-1.71, 0.61, -0.03], [0.53, -1.61, 0.3], [-0.32, 0.25, -2.52]]}]}, "ground_state": {"method": "r²SCAN+U", "program": "dft", "energy_above_hull_meV_per_atom": 0, "magnetic_order": "ferromagnetic", "kind_of_order_is_decided_in_this_method": false}, "notes_on_the_results": {"notes": ["The remaining notes are on the crystal's structure and ground state.", "The magnetic order is undecided, since the lowest states are too close to rank with confidence.", "The gap depends on the order: in r²SCAN+U and on the same k-points, another state, with opposed spins and no net moment, has a gap that is 0.23 eV wider."]}, "run_times": {"this_property": ["HSE06 single point (28 atoms, 3×3×3 k-mesh, spin-polarised): 79 s on 16 vCPUs (Intel Xeon).", "HSE06 DFPT permittivity and Born charges with their ground state (28 atoms, 3×3×3 k-mesh, further k-points of its own for the field's response, spin-polarised): 4.4 min on 32 vCPUs (Intel Xeon).", "Together these used 2.7 vCPU-hours."]}}